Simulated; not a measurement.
{"formula": "Mg3Mo2Al18", "space_group": "Fd-3m", "property": "surface energy and work function", "of": {"face": "(1 1 0)", "termination": "half a plane of Al, with half a plane of MgMo at 1.21 Å, 2 Al at 1.36 Å, 2 Al at 2.33 Å, half a plane of Al at 2.42 Å and Mg2MoAl4 at 3.79 Å beneath it as cut"}, "method": {"name": "r²SCAN on a slab", "program": "dft", "known_error": "In our r²SCAN tests, work functions were 0.2 eV too low on average and up to 0.7 (37 faces of 16 crystals), and five elements' mean surface energies within 21% of measurement; compounds' are untested."}, "notes": ["The surface stress is rough: in our test on one face of a metal, it went from 0.8 to 1.9 N/m with the mesh and the thickness.", "The cut isn't flat, but goes round some atoms.", "The cut breaks 25.3 Mg–Al (3.10 to 3.20 Å), 24.0 Al–Al (2.70 to 2.85 Å), 4.0 Mo–Al (2.59 Å) and 1.3 Mg–Mg (3.15 Å) bonds per nm², for the two new faces together.", "The slab is bare and stoichiometric. A learned potential (PET-OMat) chose its cut and starting positions, from which r²SCAN relaxed it, with its middle held. A reconstruction may have been missed, and no other thickness was tried."], "structure": {"origin_choice": 2, "cell": {"a": 14.565}, "sites": [["Mg", "8a", 0.125, 0.125, 0.125], ["Mg", "16c", 0, 0, 0], ["Mo", "16d", 0.5, 0.5, 0.5], ["Al", "48f", 0.4837, 0.125, 0.125], ["Al", "96g", 0.0588, 0.0588, 0.3238]], "relaxed_in": "r²SCAN", "starting_structure": "a calculated one from the Materials Project", "slab": {"atoms": 92, "thickness_A": 10.3, "surface_cell": {"a": 10.3, "b": 14.56, "gamma": 90.0}}}, "values": {"surface_energy_J_per_m2": 1.32, "work_function_eV": 4.27, "tensile_surface_stress_averaged_over_directions_N_per_m": 2.0, "outer_atoms_move_out_from_slab_middle_A": {"Al": -0.23}}, "ground_state": {"method": "r²SCAN", "program": "dft", "energy_above_hull_meV_per_atom": 0, "magnetic_order": "none"}, "notes_on_the_results": {"notes": ["Another cut of this face gives 1.28 J/m², as the mean of its two sides.", "Another cut of this face gives 1.25 J/m², as the mean of its two sides."]}, "run_times": {"this_property": ["The learned potential PET-OMat, first guess at the structure, which DFT may not use (46 atoms): 10 s on 4 vCPUs (AMD EPYC).", "The learned potential PET-OMat, screening and relaxations of candidate slabs, 4 runs: from 86 s (at most 112 atoms, 1 face) to 5.0 min (at most 200 atoms, 4 faces) on 16 vCPUs (AMD EPYC), summing to 10 min.", "r²SCAN relaxation in a fixed cell, 7 runs (92 atoms, cell with vacuum): from 46 s (16 k-points, 5 steps) to 2.2 min (12 k-points, 9 steps) on 16 vCPUs (AMD EPYC), summing to 9.9 min.", "r²SCAN single point, 10 runs: from 55 s to 2.0 min (both of those: 92 atoms, 36 k-points, cell with vacuum) on 16 vCPUs (AMD EPYC), summing to 14 min.", "Together these used 9.1 vCPU-hours.", "These runs were for 7 cuts of its faces together."]}}